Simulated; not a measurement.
{"formula": "Rb2Ag2PaTe4", "space_group": "C2/m", "property": "relaxed structure and formation energy", "method": {"name": "r²SCAN+rVV10", "program": "dft", "known_error": "On compounds of Pa to Cm in our tests, with or without rVV10, it missed over 50 measured formation enthalpies by 0.07 to 0.08 eV per atom and 147 volumes by 2.2% on average. Its competing phases and elements may have used any of our builds. Put on one zero, their energies agreed within 0.13 meV per atom in nine of ten, but about one magnetic run in fifty ended in another state."}, "notes": ["A learned potential took the relaxation's first steps, and DFT finished it. No distortion of lower symmetry was looked for, except any that an order of spins or orbitals brings, so the crystal may be unstable against one.", "The values with spin–orbit coupling rest on a further run, with no atom moved and the spins started along c. All the others leave it out. With Pa to Cm we haven't tested the coupling's effect on the formation energy against measurement, and it can differ much between functionals and between programs.", "The hull is built from a list of measured and predicted phases of these elements, in the same method. Most of those were relaxed by a learned potential and then loosely by DFT, which in a few left the potential's cell as it was.", "In our tests the cohesive energies of 22 transition metals missed by 0.4 eV per atom on average, and a compound carries its elements' errors in proportion.", "In our tests the cohesive energies of Th to Cm missed by up to 1 eV per atom.", "A label such as Te1 counts that element's sites, in the structure's order.", "The formation energy is relative to bcc Rb, fcc Ag, tetragonal Pa and trigonal Te.", "Our list of phases has no other structure of this formula, so none was compared.", "Few compounds of Pa have been made, so a missing competing phase is likelier than usual.", "A partly filled 5f shell has several states in r²SCAN, and a calculation can end in one that is up to 0.1 eV per atom above the lowest, with another gap and another ranking of the magnetic orders.", "The moments on protactinium are the spins alone, without the orbital moment, which opposes the spin and is usually as large or larger. The real moments on protactinium, and their order, may be quite different, or they may vanish.", "Protactinium has no stable isotope, so this crystal is radioactive.", "Its gap is called direct or indirect in the zone of the magnetic cell, which is twice as large as the crystal's primitive cell and folds its bands.", "With moments on an open 5f shell, the gap in r²SCAN+rVV10 was typically one to two thirds of HSE06's in our tests, both without spin–orbit coupling, which may narrow them.", "With spin–orbit coupling a gap in r²SCAN+rVV10 is usually too narrow, so it needn't be nearer the real one than the gap without.", "r²SCAN+rVV10 can choose the wrong magnetic order, or give one to a crystal that really has none."], "caution": "Some of these results are doubtful; see the notes after them.", "structure": {"cell": {"a": 16.398, "b": 4.522, "c": 8.607, "beta": 109.73}, "sites": [["Rb", "4i", 0.1347, 0, 0.5721], ["Ag", "4i", 0.3152, 0, 0.0116], ["Pa", "2a", 0, 0, 0], ["Te", "4i", 0.1964, 0, 0.196], ["Te", "4i", 0.4861, 0, 0.24]], "relaxed_in": "r²SCAN+rVV10", "before_relaxation": {"source": "a calculated one from the Alexandria database", "space_group": "C2/m", "cell": {"a": 16.541, "b": 4.552, "c": 8.76, "beta": 109.19}, "sites": [["Rb", "4i", 0.1353, 0, 0.5745], ["Ag", "4i", 0.3188, 0, 0.0147], ["Pa", "2a", 0, 0, 0], ["Te", "4i", 0.1944, 0, 0.1906], ["Te", "4i", 0.488, 0, 0.2371]]}}, "values": {"formation_energy_eV_per_atom": -0.931, "energy_above_hull_meV_per_atom": 0, "cohesive_energy_eV_per_atom": 3.7, "band_gap_eV": 0.8, "gap_is_direct": true, "least_direct_gap_eV": 0.8, "density_g_per_cm3": 6.24, "volume_Å3_per_atom": 33.38, "magnetic_order": "antiferromagnetic", "kind_of_order_is_decided_in_this_method": true, "net_moment_μB_per_formula_unit": 0.0, "formation_energy_with_spin_orbit_eV_per_atom": -0.925, "band_gap_with_spin_orbit_eV": 0.62, "dimensions_of_bonding": 3, "is_polar": false, "nearest_neighbours_Å": {"Ag–Te": 2.83, "Pa–Te": 3.09, "Rb–Te": 3.61}, "neighbours": {"Rb": "7 Te at 3.61 to 3.81 Å", "Ag": "4 Te (1 at 2.83, 2 at 2.85 and 1 at 2.90 Å) and 2 Ag at 3.07 Å [AgTe₄ tetrahedron, angles 105 to 115°]", "Pa": "6 Te (2 at 3.09 and 4 at 3.12 Å) [PaTe₆ octahedron, angles 86 to 94°]", "Te1": "3 Ag (2 at 2.85 and 1 at 2.90 Å), 1 Pa at 3.09 Å and 3 Rb (2 at 3.61 and 1 at 3.70 Å)", "Te2": "1 Ag at 2.83 Å, 2 Pa at 3.12 Å and 4 Rb (2 at 3.72 and 2 at 3.81 Å)"}, "shortest_distances_of_other_pairs_Å": {"Ag–Pa": 3.81, "Rb–Ag": 3.94}, "lowest_mixture_of_other_formulas": [{"formula": "RbAgPaTe3", "space_group": "Cmcm", "share_of_atoms": 0.667, "formation_energy_eV_per_atom": -0.995, "structure_is_from": "OQMD"}, {"formula": "RbAgTe", "space_group": "P6_3/mmc", "share_of_atoms": 0.333, "formation_energy_eV_per_atom": -0.747, "structure_is_from": "OQMD"}], "energy_above_that_mixture_meV_per_atom": -19}, "notes_on_the_results": {"notes": ["Through its 4 Te, Ag shares edges with 2 Ag and 2 Pa, and corners with 2 Ag (Ag–Te–Ag 105°) and 1 Pa. Through its 6 Te, Pa shares edges with 4 Ag and 2 Pa, and corners with 2 Ag. That count leaves out Rb.", "The relaxed crystal is itself among the listed phases, one from Alexandria.", "Spin–orbit coupling changes the gap by at most a third, and on average narrows the direct gaps by under a third of the least one, so the bands are taken not to be inverted by it. Its band edges weren't searched for again with spin–orbit coupling, so its gap with that may be too wide."]}, "run_times": {"relaxation_and_ground_state": ["The learned potential PET-MAD, first guess at the structure, which DFT may not use (9 atoms): 13 s on 4 vCPUs (AMD EPYC).", "r²SCAN+rVV10 single point (9 atoms, 36 k-points, spin-polarised): 2.9 min on 4 vCPUs (Intel Xeon).", "r²SCAN+rVV10 single point, 3 runs (spin-polarised, light settings): from 25 s (9 atoms, 108 k-points) to 54 s (18 atoms, 64 k-points) on 16 vCPUs (AMD EPYC), summing to 1.9 min.", "r²SCAN+rVV10 relaxation, 2 runs (spin-polarised, 5 steps): 25 s (9 atoms, 144 k-points) and 32 s (18 atoms, 36 k-points) on 16 vCPUs (AMD EPYC).", "r²SCAN+rVV10 single point (9 atoms, 108 k-points, light settings): 18 s on 4 vCPUs (Intel Xeon).", "r²SCAN+rVV10 single point, 8 runs (spin-polarised): from 9 s (9 atoms, 120 k-points, light settings) to 62 s (18 atoms, 60 k-points, light settings) on 16 vCPUs, summing to 4.1 min.", "r²SCAN+rVV10 single point with band energies, 3 runs (18 atoms, spin-polarised): from 17 s (3×3×3 k-mesh, bands at 12 k-points) to 93 s (64 k-points, bands at 154 k-points) on 16 vCPUs (AMD EPYC), summing to 3.0 min.", "r²SCAN+rVV10+SOC single point with band energies (18 atoms, 3×3×3 k-mesh, bands at 12 k-points): 62 s on 16 vCPUs (AMD EPYC).", "Together these used 3.1 vCPU-hours."]}}